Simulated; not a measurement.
{"formula": "ZnSe3O9", "space_group": "Cc", "property": "Bader charges", "method": {"name": "r²SCAN, with Bader's analysis of the density", "program": "our DFT code", "known_error": "In our tests on over 100 crystals, our DFT code's and VASP's mean charges of an element differed by 0.01 e in the median, and by about 0.3 e at most, in perchlorates, where our DFT code's match a calculation with all the electrons."}, "notes": ["Sites are numbered by element in the order of the structure's list, and are given only where an element's atoms differ by 0.05 e or more.", "A Bader charge is not an oxidation state: in a salt it's usually smaller, and in an alloy it also counts how the atoms share the space.", "Our own script averages the atoms' charges, and gives any maximum of the density on a bond between two like atoms of a non-metal or metalloid to those atoms.", "The remaining notes are on the crystal's structure and ground state.", "The gap in r²SCAN is typically 20 to 30% too narrow, by our tests."], "caution": "The crystal's structure or ground state is in some doubt; see the notes after the results.", "structure": {"cell": {"a": 11.8, "b": 7.427, "c": 11.169, "beta": 125.86}, "sites": [["Zn", "4a", 0, 0.131, 0], ["Se", "4a", 0.1112, 0.1431, 0.8035], ["Se", "4a", 0.2026, 0.5134, 0.192], ["Se", "4a", 0.3049, 0.1736, 0.5891], ["O", "4a", -0.0058, 0.2165, 0.8272], ["O", "4a", 0.0272, -0.0055, 0.6709], ["O", "4a", 0.0686, 0.3637, 0.656], ["O", "4a", 0.1666, 0.3058, 0.1427], ["O", "4a", 0.1628, 0.0482, 0.5028], ["O", "4a", 0.2377, 0.4025, 0.569], ["O", "4a", 0.3356, 0.5486, 0.3611], ["O", "4a", 0.414, 0.1352, 0.7611], ["O", "4a", 0.3571, 0.1894, 0.4832]], "relaxed_in": "r²SCAN", "starting_structure": "a calculated one from the Alexandria database"}, "values": {"mean_charges_e": {"Zn": 1.5, "Se": 2.62, "O": -1.04}, "charges_of_unlike_sites_e": {"Se1": 2.08, "Se2": 2.93, "Se3": 2.87, "O1": -1.07, "O2": -1.1, "O3": -1.0, "O4": -1.05, "O5": -1.07, "O6": -0.99, "O7": -1.05, "O8": -0.96, "O9": -1.06}, "mean_basin_volumes_Å3": {"Zn": 8.9, "Se": 11.4, "O": 16.7}}, "ground_state": {"method": "r²SCAN", "program": "our DFT code", "energy_above_hull_meV_per_atom": 70, "magnetic_order": "none"}, "notes_on_the_results": {"notes": ["The basins leave out 2% of the cell, where the density is under 0.001 electrons per bohr³.", "The remaining notes are on the crystal's structure and ground state.", "The crystal's relaxation moved far from the starting structure."]}, "run_times": {"this_property": ["Our DFT code, r²SCAN single point with Bader charges (26 atoms, 96 k-points): 27 s on 16 vCPUs (AMD EPYC)."]}}